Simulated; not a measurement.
{"formula": "Sr3GeO5", "space_group": "P4/ncc", "property": "point defect", "of": {"defect": "interstitial H"}, "method": {"name": "DD-RSH-CAM supercell at one k-point, with the atoms held where r²SCAN left them after a search in PBEsol, and corrected for its size", "program": "VASP 6.6.1, with our DFT code for the band gap and the permittivities, and pydefect 0.10.1 for the correction", "known_error": "Hydrogen's levels were 0.13 eV from measured ones on average in eight semiconductors, though in wide gaps it came out deep where a shallow state is also seen."}, "notes": ["Charges from +1 to −1 were calculated, in a supercell of 72 atoms whose images lie 10.0 Å apart. There, at one mean-value k-point, away from Γ, VASP relaxed twelve defect structures with PBEsol, and then, with r²SCAN, the best at each charge that the defect held. A relaxation stops, often at its first step in the second functional, once it is predicted to gain under 4 meV more in the first or 8 meV in the second, and that gain is counted. One that runs out of steps may have up to 50 meV left. The size correction (after Kumagai and Oba) uses a static permittivity of 11.0 to 14.0 by axis.", "VASP then ran DD-RSH-CAM on four of the defect's structures and on the perfect cell, with the atoms held. Those are the states that were stable in r²SCAN or might become so, and the hybrid hasn't tested any other charge. The valence-band top is the perfect cell's highest level, moved by r²SCAN's step from its k-point to the true top, and the gap of 6.3 eV is DD-RSH-CAM's by our DFT code. DD-RSH-CAM's share of exact exchange falls from 100% at short range to 30% at long range, which is the inverse of the crystal's electronic permittivity, and is half way between at 0.3 Å.", "Only its likeliest places were calculated, so a lower one may have been missed. Only the nearest neighbours are listed, so longer bonds may be left out.", "In our tests on nine oxides of Zn, Cd or main-group metals, DD-RSH-CAM's gap was always wider than the measured one, by 0.7 eV on average. So this gap may be too wide, and levels may lie nearer one edge or both than is given.", "The remaining notes are on the crystal's structure and ground state.", "The gap in r²SCAN is typically 20 to 30% too narrow, by our tests."], "caution": "The crystal's structure or ground state is in some doubt; see the notes after the results.", "structure": {"origin_choice": 2, "cell": {"a": 7.073, "c": 11.117}, "sites": [["Sr", "4c", 0.25, 0.25, -0.0114], ["Sr", "8f", 0.0559, 0.9441, 0.25], ["Ge", "4b", 0.75, 0.25, 0], ["O", "4c", 0.25, 0.25, 0.2079], ["O", "16g", 0.163, 0.5755, 0.4023]], "relaxed_in": "r²SCAN", "starting_structure": "a calculated one from the Materials Project"}, "values": {"host_band_gap_eV": 6.31, "stable_charges": [1, -1], "transition_levels": [{"charges": "+1/-1", "above_valence_band_eV": 4.89, "below_conduction_band_eV": 1.42}]}, "ground_state": {"method": "r²SCAN", "program": "our DFT code", "energy_above_hull_meV_per_atom": 6, "magnetic_order": "none"}, "notes_on_the_results": {"notes": ["As the Fermi level rises through the gap, the defect's charge goes from +1 to −1. (+1/−1) lies 4.89 eV above the valence-band top and 1.42 eV below the conduction-band bottom. It takes more than one electron at once (negative U), and there the charge 0 lies 1.19 eV higher.", "Counting from the valence-band top, the study from r²SCAN's energies, in HSE06's gap of 4.6 eV, has (+1/−1) at 3.54 eV. That puts (+1/−1) 1.09 eV below HSE06's conduction-band bottom.", "At a charge of +1, it has 1 O at 0.95 Å. At a charge of −1, it has 1 Ge at 1.63 Å and 2 Sr at 2.21 to 2.31 Å.", "The remaining notes are on the crystal's structure and ground state.", "The crystal's relaxation moved far from the starting structure."]}, "run_times": {"this_property": ["Our DFT code, r²SCAN DFPT permittivity and Born charges with their ground state (36 atoms, 16 k-points, further k-points of its own for the field's response): 42 s on 16 vCPUs (AMD EPYC).", "Our DFT code, RPA@r²SCAN dielectric matrix at one q-point with its ground state (36 atoms, 2 k-points, 2,320 empty bands, 100 eV screening cutoff): 5.5 min on 16 vCPUs (Intel Xeon).", "Our DFT code, DD-RSH-CAM single point (36 atoms, 18 k-points): 4.3 min on 16 vCPUs (Intel Xeon).", "Our DFT code, DD-RSH-CAM's screened stand-in single point with band energies (36 atoms, 18 k-points, bands at 1 k-point): 99 s on 16 vCPUs (AMD EPYC).", "Our DFT code, r²SCAN single point (36 atoms, 16 k-points): 11 s on 4 vCPUs (AMD EPYC).", "Our DFT code, HSE06 single point with band energies (36 atoms, 18 k-points, bands at 1 k-point): 2.1 min on 16 vCPUs (AMD EPYC).", "Our DFT code, r²SCAN single point with band energies (36 atoms, 32 k-points, bands at 4 k-points): 17 s on 4 vCPUs (AMD EPYC).", "Our DFT code, r²SCAN DFPT Γ-point phonons, permittivity and Born charges with their ground state (36 atoms, 16 k-points, further k-points of its own for the field's response): 82 s on 16 vCPUs (AMD EPYC).", "pydefect, finite-size charge corrections, 17 runs: 2 to 3 s each on 4 vCPUs, summing to 37 s.", "Its runs, timed or not, include those on the perfect crystal, and the semilocal search for the defect's structures."]}}